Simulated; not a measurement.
{"formula": "CeIr2Si2", "space_group": "I4/mmm", "property": "surface energy and work function", "of": {"face": "(1 0 1)", "termination": "Si, with Ir at 0.48 Å beneath it as cut"}, "method": {"name": "r²SCAN on a slab", "program": "dft", "known_error": "In our r²SCAN tests on four faces of Fe and Ni, work functions were 0.25 to 1.0 eV too low, and Fe's mean surface energy matched measurement; other magnets' are untested."}, "notes": ["The slab was started in the crystal's magnetic order, and no other was tried at the face.", "Its f electrons can settle in other orbitals than the crystal's, which isn't checked directly. In our tests that moved a metal's surface energy by about 0.1 J/m², and made an oxide's far too high.", "The surface stress is rough: in our test on one face of a metal, it went from 0.8 to 1.9 N/m with the mesh and the thickness.", "The moments are sizes, for each element's outermost atoms, however deep those lie. Each is within a sphere whose radius is about 0.4 of its atom's shortest bond, so a change in that bond at the face changes the value by that alone.", "The slab is bare and stoichiometric. A learned potential (PET-OMat) chose its cut and starting positions, from which r²SCAN relaxed it. A reconstruction may have been missed, and no other thickness was tried.", "The values leave out spin–orbit coupling.", "The remaining notes are on the crystal's structure and ground state.", "r²SCAN leaves the 4f electron of trivalent Ce at the Fermi level, which can make an insulator a metal. A partly filled 4f shell has several states in r²SCAN, and a calculation can end in one that is up to 0.1 eV per atom above the lowest.", "r²SCAN can give a metal moments that are too large, or that the real one lacks, and can choose the wrong order."], "caution": "Some of these results are doubtful; see the notes after them.", "values": {"surface_energy_J_per_m2": 1.87, "work_function_eV": 4.84, "tensile_surface_stress_averaged_over_directions_N_per_m": 1.1, "outer_atoms_move_out_from_slab_middle_A": {"Si": 0.1}, "moment_within_spheres_of_topmost_atoms_μB": {"Ce": 0.91}, "their_moment_within_spheres_in_the_crystal_μB": {"Ce": 0.76}}, "structure": {"cell": {"a": 4.098, "c": 10.125}, "sites": [["Ce", "2a", 0, 0, 0], ["Ir", "4d", 0, 0.5, 0.25], ["Si", "4e", 0, 0, 0.3753]], "relaxed_in": "r²SCAN", "starting_structure": "a measured one from the Crystallography Open Database", "slab": {"atoms": 40, "thickness_A": 15.2, "surface_cell": {"a": 5.83, "b": 8.2, "gamma": 110.6}}}, "ground_state": {"method": "r²SCAN", "program": "dft", "energy_above_hull_meV_per_atom": 0, "magnetic_order": "antiferromagnetic"}, "notes_on_the_results": {"notes": ["The final run, on a finer mesh than the relaxation's, leaves forces of up to 0.09 eV/Å, so the moves are rough.", "The cut breaks 17.9 Ce–Si (3.16 Å), 8.9 Ce–Ir (3.26 Å), 8.9 Ir–Ir (2.90 Å), 8.9 Ir–Si (2.41 Å) and 4.5 Si–Si (2.52 Å) bonds per nm², for the two new faces together.", "Another cut of this face gives 1.93 J/m²."]}, "run_times": {"this_property": ["The learned potential PET-OMat, first guess at the structure, which DFT may not use (20 atoms): 9 s on 4 vCPUs (AMD EPYC).", "The learned potential PET-OMat, screening and relaxations of candidate slabs, 4 runs: from 46 s (at most 129 atoms, 3 faces) to 1.7 min (at most 96 atoms, 7 faces) on 16 vCPUs, summing to 4.8 min.", "r²SCAN relaxation in a fixed cell, 6 runs (spin-polarised, cell with vacuum): from 2.1 min (60 atoms, 20 k-points, 5 steps) to 8.6 min (40 atoms, 35 k-points, 5 steps) on 16 vCPUs, summing to 26 min.", "r²SCAN single point, 9 runs (spin-polarised): from 2.4 min (40 atoms, 49 k-points, cell with vacuum) to 35 min (60 atoms, 42 k-points, cell with vacuum) on 16 vCPUs, summing to 90 min.", "Together these used 32 vCPU-hours.", "These runs were for 6 cuts of its faces together."]}}